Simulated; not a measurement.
{"formula": "ScMgAuHg", "space_group": "F-43m", "property": "relaxed structure and formation energy", "method": {"name": "r²SCAN", "program": "our DFT code", "known_error": "On alloys and other crystals with few anions or none in our tests, it missed measured formation enthalpies by 0.05 eV per atom and volumes by 1.5% on average. Its competing phases and elements may have used any of our builds. Put on one zero, their energies agreed within 0.13 meV per atom in nine of ten, but about one magnetic run in fifty ended in another state."}, "notes": ["A learned potential took the relaxation's first steps, and DFT finished it. No distortion of lower symmetry was looked for, except any that an order of spins or orbitals brings, so the crystal may be unstable against one.", "The values with spin–orbit coupling rest on a further run, with no atom moved. All the others leave it out. In our tests on six compounds, our DFT code and VASP differed by 0.01 eV per atom on average in the coupling's effect on the formation energy.", "The hull is built from a list of measured and predicted phases of these elements, in the same method. Most of those were relaxed by a learned potential and then loosely by DFT, which in a few left the potential's cell as it was.", "In our tests the cohesive energies of 22 transition metals missed by 0.4 eV per atom on average, and a compound carries its elements' errors in proportion.", "The states at the Fermi level are averaged over about 0.1 eV.", "Our list of phases has no other structure of this formula, so none was compared."], "values": {"formation_energy_eV_per_atom": -0.603, "energy_above_hull_meV_per_atom": 5, "cohesive_energy_eV_per_atom": 3.01, "band_gap_eV": 0.0, "states_at_fermi_level_per_eV_per_atom": 0.53, "unenhanced_sommerfeld_coefficient_mJ_per_K2_per_mol_of_atoms": 1.25, "density_g_per_cm3": 10.01, "volume_Å3_per_atom": 19.36, "magnetic_order": "none", "formation_energy_with_spin_orbit_eV_per_atom": -0.647, "band_gap_with_spin_orbit_eV": 0.0, "states_at_fermi_level_with_spin_orbit_per_eV_per_atom": 0.52, "dimensions_of_bonding": 3, "is_polar": false, "nearest_neighbours_Å": {"Mg–Au": 2.93, "Mg–Hg": 2.93, "Sc–Au": 2.93}, "neighbours": {"Sc": "4 Au at 2.93 Å, 4 Hg at 2.93 Å and 6 Mg at 3.38 Å", "Mg": "4 Au at 2.93 Å, 4 Hg at 2.93 Å and 6 Sc at 3.38 Å", "Au": "4 Sc at 2.93 Å, 4 Mg at 2.93 Å and 6 Hg at 3.38 Å", "Hg": "4 Mg at 2.93 Å, 4 Sc at 2.93 Å and 6 Au at 3.38 Å"}, "lowest_mixture_of_other_formulas": [{"formula": "ScMgAu2", "space_group": "Fm-3m", "share_of_atoms": 0.5, "formation_energy_eV_per_atom": -0.781, "structure_is_from": "the Materials Project"}, {"formula": "ScMgHg2", "space_group": "Fm-3m", "share_of_atoms": 0.5, "formation_energy_eV_per_atom": -0.435, "structure_is_from": "the Materials Project"}], "energy_above_that_mixture_meV_per_atom": 5}, "structure": {"cell": {"a": 6.766}, "sites": [["Sc", "4a", 0, 0, 0], ["Mg", "4b", 0.5, 0.5, 0.5], ["Au", "4c", 0.25, 0.25, 0.25], ["Hg", "4d", 0.75, 0.75, 0.75]], "relaxed_in": "r²SCAN", "before_relaxation": {"source": "a calculated one from the Alexandria database", "space_group": "F-43m", "cell": {"a": 6.817}, "sites": [["Sc", "4a", 0, 0, 0], ["Mg", "4b", 0.5, 0.5, 0.5], ["Au", "4c", 0.25, 0.25, 0.25], ["Hg", "4d", 0.75, 0.75, 0.75]]}}, "notes_on_the_results": {"notes": ["The formation energy is relative to hcp Sc (ferromagnetic in r²SCAN, unlike the real metal; the moments lower that metal by about 40 meV per Sc atom), hcp Mg, fcc Au and solid Hg.", "No lower state came from starting with parallel or opposed spins."]}, "run_times": {"relaxation_and_ground_state": ["The learned potential PET-MAD, first guess at the structure, which DFT may not use (4 atoms): 12 s on 4 vCPUs (Intel Xeon).", "Our DFT code, r²SCAN single point, 8 runs: from 5 s (4 atoms, 432 k-points, spin-polarised, light settings) to 19 s (8 atoms, 256 k-points, spin-polarised, light settings) on 4 vCPUs (Intel Xeon), summing to 73 s.", "Our DFT code, r²SCAN relaxation, 2 runs (4 atoms, 4 steps): 8 s (8×8×8 k-mesh) and 28 s (14×14×14 k-mesh) on 4 vCPUs (Intel Xeon).", "Our DFT code, r²SCAN single point with band energies (4 atoms, 8×8×8 k-mesh, bands at 108 k-points): 12 s on 4 vCPUs (Intel Xeon).", "Our DFT code, r²SCAN single point with density of states (4 atoms, 12×12×12 k-mesh): 13 s on 4 vCPUs (Intel Xeon).", "Our DFT code, r²SCAN+SOC single point with density of states (4 atoms, 12×12×12 k-mesh): 18 s on 16 vCPUs (Intel Xeon).", "Together these used 15 vCPU-minutes."]}}